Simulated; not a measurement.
{"formula": "K2LaYS4", "space_group": "P2/m", "property": "spin–orbit splittings at the band edges", "method": {"name": "r²SCAN with spin–orbit coupling", "program": "dft", "known_error": "In our tests on 11 semiconductors with no atom heavier than tellurium, r²SCAN's split-off energies were typically 5% under the measured ones (in Carrier and Wei, arXiv:cond-mat/0403409), while its gaps are usually too narrow, and its spin splittings have had only one test against measurement (Sakano et al., arXiv:1205.3005)."}, "notes": ["The bands, and so the gap, were made self-consistent with spin–orbit coupling, with no atom moved.", "The crystal has an inversion, which with time reversal keeps every level twofold, so no band's spins are split.", "Coordinates of k are in the reciprocal axes of the conventional cell.", "The remaining notes are on the crystal's structure and ground state.", "The gap in r²SCAN+rVV10 is typically 20 to 30% too narrow, by our tests."], "structure": {"cell": {"a": 7.192, "b": 4.148, "c": 7.65, "beta": 108.21}, "sites": [["K", "1a", 0, 0, 0], ["K", "1e", 0.5, 0.5, 0], ["La", "1f", 0, 0.5, 0.5], ["Y", "1g", 0.5, 0, 0.5], ["S", "2m", 0.2485, 0, 0.7102], ["S", "2n", 0.2752, 0.5, 0.2941]], "relaxed_in": "r²SCAN+rVV10", "starting_structure": "a calculated one from the Alexandria database"}, "values": {"r²SCAN_gap_without_the_coupling_eV": 2.78, "r²SCAN_gap_with_the_coupling_eV": 2.75, "valence_top_at": "Γ", "conduction_bottom_at": "zone-boundary point k = (0.5, 0.5, −0.5)", "valence_split_off_energy_eV": 0.11, "valence_spin_splitting_meV": 0, "valence_spin_splitting_coefficient_α_eV_Å": 0, "conduction_spin_splitting_meV": 0, "conduction_spin_splitting_coefficient_α_eV_Å": 0}, "ground_state": {"method": "r²SCAN+rVV10", "program": "dft", "energy_above_hull_meV_per_atom": 11, "magnetic_order": "none"}, "notes_on_the_results": {"notes": ["Without the coupling, the valence edge at Γ has three levels within 218 meV. With it, the second pair of levels there lies 79 meV lower than the first, and the third 257 meV lower. That fits one threefold level which the crystal field has split, with a split-off energy of 110 meV, though the levels' orbitals weren't examined.", "Without the coupling, the conduction edge isn't a threefold level that lies clear of the other bands, so it gets no split-off energy."]}, "run_times": {"this_property": ["r²SCAN single point, 2 runs (8 atoms): 10 s (48 k-points) and 15 s (168 k-points) on 4 vCPUs (Intel Xeon).", "r²SCAN single point with band energies, 2 runs (8 atoms, 48 k-points): 8 s (bands at 21 k-points) and 16 s (bands at 111 k-points) on 4 vCPUs (Intel Xeon).", "r²SCAN+SOC single point with band energies (8 atoms, 48 k-points, with a search for the band edges over many further k-points): 14 s on 16 vCPUs (Intel Xeon).", "Together these used 7.0 vCPU-minutes."]}}